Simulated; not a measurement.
{"formula": "HfTiFe", "space_group": "Imma", "property": "magnetic moments under pressure", "method": {"name": "r²SCAN, from cells of slightly less and more volume with the shape and atoms relaxed, at 0 K", "program": "dft", "known_error": "In our tests of r²SCAN on three strongly magnetic metals, the net moment's fall with pressure was within 12% of the measured one in two of them, but three times too small in YFe₂, and in 29 crystals whose d ln m/d ln V was 1 or more, another meta-GGA found no magnetic order in half, and typically differed by a factor of two in the rest."}, "notes": ["The values leave out spin–orbit coupling.", "The remaining notes are on the crystal's structure and ground state.", "r²SCAN puts the magnetic metals Cr, Fe and Co too low in energy beside many of their compounds, so one that has been made can seem unstable, most of all where that element is among its competing phases.", "r²SCAN can give a metal moments that are too large, or that the real one lacks, and can choose the wrong order."], "values": {"log_moment_slope_with_log_volume": 2.54, "hydrostatic_bulk_modulus_GPa": 121}, "structure": {"cell": {"a": 5.159, "b": 5.413, "c": 7.045}, "sites": [["Hf", "4e", 0, 0.25, 0.6175], ["Ti", "4a", 0, 0, 0], ["Fe", "4c", 0.25, 0.25, 0.25]], "relaxed_in": "r²SCAN", "starting_structure": "a calculated one from the Alexandria database"}, "ground_state": {"method": "r²SCAN", "program": "dft", "energy_above_hull_meV_per_atom": 20, "magnetic_order": "ferrimagnetic"}, "notes_on_the_results": {"notes": ["With 2% less and more volume (steps of 0.02 in ln V), and the shape and atoms relaxed, in the same magnetic order, the pressure changes by +2.53 and −2.32 GPa, which is a bulk modulus of 121 GPa. Each 1% of volume changes a by 0.28%, b by 0.28% and c by 0.44%.", "The integral of the spin density's size, which is 1.27 μB per atom, changes by −5.11% when squeezed and by +5.06% when stretched, so d ln m/d ln V is 2.54. The net moment changes by +0.006 and −0.009 μB per formula unit."]}, "run_times": {"this_property": ["r²SCAN relaxation in a fixed cell, 8 runs (6 atoms, 10×10×10 k-mesh, spin-polarised): from 20 s (1 step) to 35 s (2 steps) on 16 vCPUs (Intel Xeon), summing to 4.0 min."]}}